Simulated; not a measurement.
{"series": "one dangling bond's passivants (at H168, a dangling bond on N, backed by three Ga) in a stack of Al₂SiO₅ on GaN(0001), by the passivant", "what_changes": "the passivant", "about": "These values are gathered from the members' own records, and the series may have further members that aren't given here. A pair of members is compared in the methods that have both. The methods disagree on it if two put it in opposite orders, each by more than any stated margin, and it's otherwise too close to tell if one is within that margin. Signs are counted likewise. A percentage is null where the mean size is within the margin. Agreement between methods doesn't show that they're right.", "quantities": [{"quantity": "the energy that passivation takes up, in eV, with atoms exchanged with their elements and the Fermi level at mid-gap in GaN", "methods_and_checks": ["Plane-wave PAW DFT, with waves that fade out about a cutoff of 510 eV and end at 561, the one k-point (¼, ¼, ¼) and 0.01 eV of Gaussian smearing. The meta-GGA r²SCAN and the screened hybrid HSE06 each relaxed all the atoms, at a fixed lattice. The learned potential PET-MAD proposed the forms. Each defect is in its lowest held charge, and a group such as OH is whole unless a note says otherwise. A layer's band edges are calculated apart, in the same functional on a k-mesh, and lined up by the potential at its inner atoms. They are the bulk material's, and lack a thin layer's confinement, though a monolayer's are those of the lone sheet. A crystal's have r²SCAN's shift from spin–orbit coupling, which nothing else has, and a glass's lie in the tails of its bands. Against 10 measured activation energies of H₂'s reaction with dangling bonds and of the H's loss, with zero-point terms, HSE06 was 0.35 eV off on average (16% of their size). That missed our marks, but beat predicting no change between like cases. The others' mean misses were: HISS 0.36 eV (17%), r²SCAN 0.39 eV (18%). At the Si and Ge of a channel, its barriers counted from H₂ in the gas were on average 0.33 eV too low (21%), and its energies to free an H atom 0.48 eV too high (18%). Some of the measured barriers count from H₂ dissolved in the oxide, which could move that first error by 0.1 eV (6%) either way. Those are all in Si, SiGe, SiC or SiO₂, and no other material's, passivant's or step's energy was checked. r²SCAN's anharmonic X–H stretches were on average 2.6% from 12 measured ones, some of them on free surfaces. That failed our check, as it did no better between like cases than predicting no change. Against 10 measured levels of dangling bonds at Si and SiC under SiO₂, HSE06 was 0.58 eV off on average (28% of the gap). That failed our check, as it did no better between like cases than predicting no change. On Si its +1/0 levels were on average 0.31 eV too low (28%), and its 0/−1 levels 0.13 eV too high (12%). On SiC those of a C adatom over a second-layer C, which may not be the measured centre, were 2.01 eV too high (62%). On the hollow site, which was tried afterwards, its +1/0 level was 0.43 eV too low (13%), and its 0/−1 level 0.92 eV too high (28%). Against 46 measured levels of main-group defects in bulk crystals, placed in the middle of such stacks' channels, HSE06 gave a value for 43, and was 0.13 eV off on average (7% of the gap). That missed our marks, but beat predicting no change between like cases. Against 24 measured levels of transition metals placed likewise, HSE06 was 0.18 eV off on average (13% of the gap). That passed our check. Against 9 measured levels in insulators, which are less surely assigned, HSE06 gave a value for 7, and was 0.54 eV off on average (8% of the insulator's calculated gap), mostly too low. That missed our marks, but beat predicting no change between like cases. Against 36 measured valence offsets at insulators, HSE06 was 0.73 eV off on average (36% of their size), mostly too low. That missed our marks, but beat predicting no change between like cases. HSE06's isotropic hyperfine couplings were a median of 22% from 9 measured ones. That missed our marks, but beat predicting no change between like cases."], "members": [{"member": "H", "note": "At mid-gap HSE06 has the charge −1 when bare, and 0 with the passivant.", "HSE06": -2.33, "HISS": -2.37, "r²SCAN": -2.1}, {"member": "O in place of the N", "note": "At mid-gap HSE06 has the charge −1 when bare, and 0 with the passivant.", "HSE06": -4.17, "HISS": -4.23, "r²SCAN": -3.99}], "agreement": {"margin": 0.05, "all methods": {"on_each_member's_sign": {"agree": 2, "disagree": 0}, "on_each_pair's_order": {"agree": 1, "disagree": 0}}, "HISS against HSE06": {"on_each_member's_sign": {"agree": 2, "disagree": 0}, "on_each_pair's_order": {"agree": 1, "disagree": 0}, "mean_difference": -0.05, "mean_absolute_difference_as_percent_of_the_mean_size": 1.5, "mean_absolute_difference_in_changes_between_members_as_percent_of_their_mean_size": 1.1}, "r²SCAN against HSE06": {"on_each_member's_sign": {"agree": 2, "disagree": 0}, "on_each_pair's_order": {"agree": 1, "disagree": 0}, "mean_difference": 0.205, "mean_absolute_difference_as_percent_of_the_mean_size": 6.3, "mean_absolute_difference_in_changes_between_members_as_percent_of_their_mean_size": 2.7}}}]}